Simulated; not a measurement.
{"material": "amorphous Ge₃₀S₂₈Te₂₆Se₁₆", "family": "selector and phase-change alloys", "design": {"base": "Te", "second": "Se", "second_percent": 16, "third": "Ge", "third_percent": 30, "fourth": "S", "fourth_percent": 28}, "nominal_atomic_percent": {"Ge": 30.0, "S": 28.0, "Se": 16.0, "Te": 26.0}, "method": "One cell of this glass, which learned potentials quenched from the melt and DFT then relaxed. One cell's values scatter about the glass's. The melts were cooled under a load, which was chosen to bring six trial glasses near their measured densities. So fast a quench leaves more disorder than a real glass has, and the composition may really crystallise or unmix. VASP then calculated the cells in r²SCAN+rVV10 at one k-point, without spin. A cell counts as relaxed if no force is over 0.15 eV/Å. A learned potential proposes how the ions follow a strain or a field, and directions in which it slides are pinned. That can leave one cell's modulus a fifth too high. The moduli are Voigt's averages, an upper bound. Neighbours are counted within 0.4 Å of the sum of their covalent radii but not across four-membered rings, and their means are over the atoms. The mean bond length averages each kind of bond's median. The formation energy is from the elements' crystals and molecules, whose runs had their own cutoff and k-meshes, with no correction. The electrons' responses are plain r²SCAN's. The spectrum is of independent electrons on a finer mesh, with the empty bands raised by HSE06's shift. Tauc's line is fitted where α is 100,000 to 400,000 per cm. The index is at 1550 nm, from that spectrum alone. The index leaves out the defects' absorption, below the Tauc gap or under 0.25 eV in r²SCAN. A nearly gapless cell's index can be a fifth from the others'.", "check_against_measurements": {"summary": "Against measurements on chalcogenide films and glasses, this method's mean error, and its root-mean-square error in a change, were: density 3% low and 4% (32 cases, and 1 with no value); Young's modulus 14% low and 20% (32 cases); index 7% high and 11% (18 cases); dielectric constant κ 4% high and 24% (8 cases, and 2 with no value); Tauc gap 22% low and 29% (27 cases). Over amorphous materials of all sorts, they were 1% high and 2% for 50 bond lengths, and 1% high and 13% for 53 coordination numbers. Between like materials the Tauc gap did no better than predicting no change. There were too few cases to judge dielectric constant κ. No formation energy or thermal conductivity was compared.", "properties": {"density": {"bar": "met", "least_change_taken_as_resolved": "10%"}, "Young's modulus": {"bar": "missed, with an error in a change of 20%, against a bar of 13% and 44% for predicting no change", "least_change_taken_as_resolved": "22%"}, "refractive index": {"bar": "missed, with an error in a change of 11%, against a bar of 3.5% and 22% for predicting no change", "least_change_taken_as_resolved": "13%"}, "mean bond length": {"bar": "missed, with an error in a change of 2.7% among films, against a bar of 2% and 22% for predicting no change", "least_change_taken_as_resolved": "4%"}, "mean coordination number": {"bar": "missed, with an error in a change of 13% (15% among films), against a bar of 10% and 69% for predicting no change", "least_change_taken_as_resolved": "17%"}}, "failed": {"Tauc gap, between like materials": "an error in a change of 29%, against a bar of 9% and 24% for predicting no change"}}, "atoms_in_the_cell": {"Ge": 30, "S": 28, "Se": 16, "Te": 26}, "density_g_per_cm3": 4.059, "youngs_modulus_gpa": 18.644, "mean_coordination": 2.6, "mean_bond_length_angstrom": 2.414, "formation_energy_ev_per_atom": -0.133, "bulk_modulus_gpa": 13.319, "shear_modulus_gpa": 7.359, "failures": [], "structure_from_the_learned_potential": {"cubic_cell_side_angstrom": 14.633, "positions_angstrom": {"Ge": [[6.313, 9.476, 14.121], [0.931, 2.855, 9.53], [8.885, 10.068, 7.984], [9.427, 2.92, 13.361], [9.309, 14.11, 12.693], [13.414, 7.74, 3.479], [1.174, 11.69, 9.858], [5.801, 13.117, 13.677], [1.191, 6.877, 0.916], [11.227, 12.57, 12.358], [4.478, 6.437, 6.382], [2.676, 4.862, 8.234], [12.225, 4.834, 5.113], [13.694, 13.101, 0.105], [4.414, 6.618, 13.537], [8.018, 6.801, 6.584], [12.031, 1.494, 0.987], [2.179, 8.084, 3.921], [4.284, 12.709, 10.159], [9.175, 12.381, 5.408], [11.168, 5.703, 8.398], [5.063, 0.682, 4.17], [12.755, 13.885, 5.966], [3.11, 13.785, 4.009], [3.672, 0.658, 1.04], [0.379, 0.706, 2.499], [12.82, 2.599, 7.395], [8.615, 0.13, 0.326], [10.138, 8.993, 4.919], [6.378, 0.392, 7.092]], "S": [[12.599, 5.694, 3.099], [6.416, 5.394, 5.944], [0.547, 4.994, 8.932], [11.902, 3.702, 9.097], [2.879, 4.929, 5.999], [8.832, 9.769, 10.186], [8.938, 5.587, 8.233], [14.248, 8.388, 1.472], [0.203, 5.046, 0.091], [11.919, 11.807, 14.363], [1.408, 0.587, 4.469], [5.066, 1.893, 2.309], [2.315, 6.209, 2.68], [11.795, 7.042, 10.092], [9.176, 6.995, 4.668], [12.218, 6.493, 6.618], [7.756, 2.182, 0.006], [10.766, 9.326, 7.064], [11.352, 12.453, 4.892], [13.164, 0.499, 13.926], [8.721, 12.265, 7.609], [3.101, 2.791, 8.998], [13.926, 3.555, 5.735], [11.808, 9.315, 3.483], [3.286, 13.263, 1.842], [10.094, 1.399, 11.838], [14.111, 13.285, 2.289], [13.339, 2.169, 2.674]], "Se": [[3.201, 10.577, 9.452], [1.627, 1.786, 0.813], [6.977, 8.829, 7.307], [5.714, 8.342, 1.543], [5.168, 2.157, 5.982], [2.458, 8.003, 13.878], [4.337, 0.35, 13.432], [11.281, 3.566, 0.12], [0.267, 7.814, 5.33], [5.906, 8.002, 12.287], [5.659, 6.112, 0.855], [4.256, 8.352, 5.033], [4.583, 11.119, 13.836], [6.959, 13.295, 1.121], [8.456, 10.513, 4.17], [14.452, 1.149, 8.259]], "Te": [[7.244, 13.076, 11.496], [3.196, 11.505, 5.137], [12.796, 14.001, 10.784], [10.301, 8.649, 13.323], [6.289, 4.381, 10.881], [14.46, 11.285, 7.652], [3.75, 4.567, 12.109], [14.561, 10.394, 11.835], [6.368, 1.564, 10.953], [7.729, 14.564, 4.797], [12.101, 12.561, 8.5], [11.124, 10.17, 11.035], [1.99, 10.381, 2.805], [8.068, 1.377, 8.811], [1.118, 11.824, 13.821], [8.926, 5.219, 12.287], [8.705, 10.526, 14.503], [1.947, 14.059, 10.43], [10.786, 1.243, 6.402], [11.81, 5.597, 12.062], [4.961, 12.916, 7.549], [0.548, 5.365, 12.329], [10.072, 3.417, 4.789], [4.088, 6.889, 8.898], [10.368, 14.573, 2.168], [0.301, 2.608, 12.0]]}}, "structure_relaxed_by_dft": {"cubic_cell_side_angstrom": 14.632, "positions_angstrom": {"Ge": [[6.207, 9.559, 14.057], [0.802, 2.83, 9.548], [8.991, 10.171, 7.923], [9.403, 2.939, 13.467], [9.334, 14.128, 12.76], [13.448, 7.632, 3.403], [1.302, 11.759, 9.902], [5.781, 13.235, 13.659], [1.248, 6.899, 0.791], [11.215, 12.536, 12.469], [4.362, 6.521, 6.441], [2.462, 4.922, 8.238], [12.262, 4.727, 5.046], [13.673, 13.059, 0.147], [4.499, 6.647, 13.334], [7.973, 6.898, 6.66], [12.0, 1.431, 1.048], [2.186, 8.116, 3.88], [4.406, 12.854, 10.257], [9.802, 12.59, 5.254], [11.152, 5.639, 8.306], [5.036, 0.841, 4.25], [13.247, 13.546, 6.189], [3.143, 13.905, 4.084], [3.615, 0.704, 1.082], [0.326, 0.658, 2.548], [12.74, 2.449, 7.322], [8.629, 0.094, 0.398], [10.173, 8.927, 4.943], [6.485, 0.409, 6.999]], "S": [[12.707, 5.554, 3.023], [6.317, 5.453, 6.216], [0.312, 4.948, 8.923], [11.733, 3.58, 8.984], [2.8, 4.976, 6.016], [8.845, 9.84, 10.153], [8.914, 5.662, 8.286], [14.297, 8.38, 1.424], [0.199, 5.064, 0.036], [11.967, 11.669, 14.421], [1.3, 0.568, 4.534], [4.885, 2.044, 2.352], [2.405, 6.284, 2.572], [11.802, 6.965, 10.022], [9.085, 6.968, 4.718], [12.232, 6.419, 6.527], [7.737, 2.132, 0.085], [10.777, 9.098, 7.133], [12.068, 11.929, 5.2], [13.077, 0.429, 13.954], [9.067, 12.333, 7.529], [2.975, 2.88, 9.014], [13.952, 3.472, 5.76], [11.768, 9.107, 3.385], [3.282, 13.306, 1.916], [10.119, 1.443, 11.933], [14.096, 13.224, 2.331], [13.287, 2.111, 2.744]], "Se": [[3.359, 10.655, 9.684], [1.503, 1.715, 0.804], [7.002, 8.977, 7.326], [5.437, 8.444, 1.422], [4.971, 2.125, 6.228], [2.47, 7.976, 13.68], [4.311, 0.457, 13.461], [11.247, 3.516, 0.256], [0.287, 7.714, 5.273], [5.946, 8.146, 12.161], [5.687, 6.234, 0.721], [4.278, 8.361, 4.978], [4.524, 11.245, 13.805], [6.914, 13.274, 1.116], [8.748, 10.626, 4.219], [14.372, 1.059, 8.333]], "Te": [[7.21, 13.263, 11.474], [3.197, 11.592, 5.211], [12.71, 13.942, 10.797], [10.1, 8.51, 13.336], [5.956, 4.525, 9.978], [14.614, 11.328, 7.634], [3.944, 4.582, 11.862], [14.619, 10.451, 11.808], [6.447, 1.832, 10.689], [7.373, 14.395, 4.578], [12.142, 12.362, 8.604], [11.046, 10.14, 11.149], [1.87, 10.465, 2.909], [8.243, 1.408, 8.666], [1.13, 11.861, 13.835], [8.849, 5.307, 12.631], [8.622, 10.429, 14.597], [1.989, 14.149, 10.528], [10.934, 1.04, 6.1], [11.721, 5.565, 11.997], [5.168, 12.906, 7.692], [0.335, 5.353, 12.248], [10.026, 3.389, 4.914], [3.709, 7.074, 8.904], [10.366, 14.501, 2.263], [0.391, 2.562, 12.062]]}}, "run_times": ["melt and quench on a learned NEP in LAMMPS, and an anneal on PET-MAD-S 1.6, 6 runs (100 atoms): 1,088 to 1,120 s each on 4 vCPUs (AMD EPYC).", "r²SCAN+rVV10 relaxation in VASP, 6 runs (100 atoms): 796 to 1,844 s each on 16 vCPUs (AMD EPYC, Intel Xeon).", "r²SCAN response to a field in VASP, 3 runs (100 atoms): 1,380 to 3,245 s each on 16 vCPUs (AMD EPYC, Intel Xeon).", "r²SCAN+rVV10 force constants in VASP, 3 runs (100 atoms): 660 to 871 s each on 16 vCPUs (AMD EPYC, Intel Xeon).", "r²SCAN+rVV10 elastic constants in VASP, 6 runs (100 atoms): 1,199 to 1,787 s each on 16 vCPUs (AMD EPYC, Intel Xeon).", "HSE06 levels in VASP, 4 runs (100 atoms): 194 to 232 s each on 16 vCPUs (AMD EPYC, Intel Xeon).", "r²SCAN optical spectrum in VASP, 4 runs (100 atoms): 461 to 1,693 s each on 16 vCPUs (AMD EPYC, Intel Xeon).", "r²SCAN response to a field in VASP, with no result: 7,849 s on 16 vCPUs (AMD EPYC)."]}